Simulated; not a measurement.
{"formula": "CdGeAs2", "space_group": "I-42d", "property": "point defect", "of": {"defect": "Al on Ge's site"}, "method": {"name": "r²SCAN+rVV10 supercell at one k-point, searched from several starting structures in PBEsol, corrected for its size, and set against HSE06's band edges", "program": "VASP 6.6.1, with our DFT code for the band edges and the permittivity, and pydefect 0.10.1 for the correction", "known_error": "Twenty-four acceptors' levels were 0.26 eV from measured ones on average, and mostly too deep; formation energies were 0.5 eV off for Schottky and Frenkel pairs, nearly all in halides, and a like calculation of neutral oxygen vacancies was 0.8 eV off."}, "notes": ["Charges from +1 to −1 were calculated, in a supercell of 48 atoms whose images lie 11.0 Å apart. There, at one mean-value k-point, away from Γ, VASP relaxed seven defect structures with PBEsol, and then, with r²SCAN+rVV10, the best at each charge that the defect held. A relaxation stops, often at its first step in the second functional, once it is predicted to gain under 4 meV more in the first or 8 meV in the second, and that gain is counted. One that runs out of steps may have up to 50 meV left. The size correction (after Kumagai and Oba) uses a static permittivity of 15.2 to 15.7 by axis, from our DFT code's perturbation theory with r²SCAN. That functional gives this crystal a direct gap of only 0.18 eV, so the permittivity is a rough one, from a coarse k-mesh that avoids the points of high symmetry.", "Only the nearest neighbours are listed, so longer bonds may be left out."], "caution": "Some of these results are doubtful; see the notes after them.", "structure": {"cell": {"a": 5.957, "c": 11.236}, "sites": [["Cd", "4a", 0, 0, 0], ["Ge", "4b", 0, 0, 0.5], ["As", "8d", 0.2784, 0.25, 0.125]], "relaxed_in": "r²SCAN+rVV10", "starting_structure": "a calculated one from the Materials Project"}, "values": {"host_band_gap_eV": 0.52, "stable_charges": [0, -1], "transition_levels": [{"charges": "0/-1", "above_valence_band_eV": 0.01, "below_conduction_band_eV": 0.51, "kind": "shallow acceptor"}], "formation_energy_with_fermi_level_at_valence_band_top_eV": {"0": 0.53, "-1": 0.54}, "formation_energy_with_fermi_level_in_mid_gap_eV": 0.28, "growth_for_these_energies": {"favours_the_defect": "most", "chemical_potentials_from_elements_at_0_K_eV": {"Al": -1.1, "Ge": -0.12}, "in_equilibrium_with": ["solid AlAs from the Materials Project", "solid CdAs from the Materials Project"]}}, "ground_state": {"method": "r²SCAN+rVV10", "program": "our DFT code", "energy_above_hull_meV_per_atom": 0, "magnetic_order": "none"}, "notes_on_the_results": {"notes": ["Aligned by the mean electrostatic potential, HSE06's valence-band top lies 0.15 eV below r²SCAN+rVV10's, and its conduction-band bottom 0.21 eV above r²SCAN+rVV10's, whose gap is 0.16 eV with the supercell's settings. Unless it is said below, a deep level stays put while those edges move, so its depth changes by that edge's shift.", "The level (0/−1) is shallow: no deeper state of its hole was found by a search that began in PBEsol, and a hydrogen-like model with a calculated band mass of 0.23 free-electron masses binds it by roughly 0.013 eV.", "At a charge of −1, it has 4 As at 2.42 Å, where Ge had 4 As at 2.44 Å.", "With the Fermi level at the valence-band top, the formation energy is 1.46 eV at a charge of +1. By these runs that charge is never stable, and in a larger cell the defect may not keep it.", "The remaining notes are on the crystal's structure and ground state.", "In r²SCAN+rVV10, a gap as narrow as this crystal's is often half the real one, or less."]}, "run_times": {"this_property": ["Our DFT code, r²SCAN single point, 2 runs (8 atoms): 5 s (75 k-points) and 8 s (200 k-points) on 4 vCPUs (AMD EPYC).", "Our DFT code, r²SCAN single point with band energies, 4 runs (8 atoms): from 6 s (147 k-points, bands at 3 k-points) to 13 s (5×5×5 k-mesh, bands at 4 k-points) on 4 vCPUs (AMD EPYC), summing to 39 s.", "Our DFT code, HSE06 single point (8 atoms, 75 k-points): 23 s on 16 vCPUs (AMD EPYC).", "Our DFT code, HSE06 single point with band energies (8 atoms, 75 k-points, bands at 3 k-points): 57 s on 16 vCPUs (AMD EPYC).", "Our DFT code, r²SCAN DFPT permittivity and Born charges with their ground state (8 atoms, 75 k-points): 13 min on 4 vCPUs (AMD EPYC).", "Our DFT code, r²SCAN DFPT Γ-point phonons with their ground state (8 atoms, 75 k-points): 9.9 min on 16 vCPUs (AMD EPYC).", "pydefect, finite-size charge corrections, 6 runs: 2 to 3 s each on 4 vCPUs (AMD EPYC), summing to 13 s.", "Its runs, timed or not, include those on the perfect crystal, and any on an element, but not those behind its hull of competing phases."]}}